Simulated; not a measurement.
{"formula": "Nb3Ge", "space_group": "P4_2/n", "property": "electric field gradients and quadrupole couplings", "method": {"name": "r²SCAN", "program": "dft", "known_error": "In our tests on 74 crystals, 83 quadrupole couplings of various elements lay typically 10% from the measured ones, and within 25% four times in five, though small ones can be far off."}, "notes": ["The gradients are for atoms at rest. Vzz is the tensor's principal value of largest size. A coupling is the size of eQVzz/h, for the isotope's tabulated quadrupole moment Q (Stone, IAEA, INDC(NDS)-0833, 2021). A site's number counts its element's sites in the structure's order."], "caution": "Some of these results are doubtful; see the notes after them.", "values": {"sites": {"Nb1": {"Vzz_1e21_V_per_m2": 2.61, "asymmetry": 0.98, "isotope": "93Nb", "quadrupole_coupling_size_MHz": 20.2, "highest_NQR_line_MHz": 3.09}, "Nb2": {"Vzz_1e21_V_per_m2": -8.75, "asymmetry": 0.46, "Vzz_axis": "at 59° to its shortest bond (to Ge)", "isotope": "93Nb", "quadrupole_coupling_size_MHz": 67.7, "highest_NQR_line_MHz": 11.1}, "Nb3": {"Vzz_1e21_V_per_m2": 6.92, "asymmetry": 0.31, "Vzz_axis": "at 17° to its shortest bond (to Nb)", "isotope": "93Nb", "quadrupole_coupling_size_MHz": 53.5, "highest_NQR_line_MHz": 8.85}, "Ge": {"Vzz_1e21_V_per_m2": 4.66, "asymmetry": 0.1, "isotope": "73Ge", "quadrupole_coupling_size_MHz": 22.1, "highest_NQR_line_MHz": 3.68}}}, "structure": {"origin_choice": 2, "cell": {"a": 10.312, "c": 5.264}, "sites": [["Nb", "8g", 0.037, 0.56, 0.2342], ["Nb", "8g", 0.1017, 0.2333, 0.0295], ["Nb", "8g", 0.1539, 0.666, 0.7134], ["Ge", "8g", 0.0454, 0.2223, 0.5337]], "relaxed_in": "r²SCAN", "starting_structure": "a calculated one from the Open Quantum Materials Database"}, "ground_state": {"method": "r²SCAN", "program": "dft", "energy_above_hull_meV_per_atom": 7, "magnetic_order": "none"}, "notes_on_the_results": {"notes": ["By Löwdin's projections, Nb1's d orbitals hold 4.28 electrons, and dxy + dx²−y² − (dxz + dyz)/2 − dz² is +0.06, with z along the axis of Vzz; Nb2's d orbitals hold 4.32 electrons, and dxy + dx²−y² − (dxz + dyz)/2 − dz² is −0.13, with z along the axis of Vzz; Nb3's d orbitals hold 4.27 electrons, and dxy + dx²−y² − (dxz + dyz)/2 − dz² is −0.12, with z along the axis of Vzz. These counts move charge from anions to cations, so they compare only between sites with like neighbours, and to about 0.03 electron. A positive imbalance makes Vzz more positive, but uneven p orbitals, which aren't counted, often outweigh it.", "At Ge, a coarser mesh of k-points may change the gradient by up to a quarter, or by 0.04 × 10²¹ V/m² where it is small.", "Where the asymmetry is near 1, Vzz's sign and axis say little."]}, "run_times": {"this_property": ["r²SCAN single point with electric field gradients, 2 runs (32 atoms): 20 s (90 k-points) and 31 s (180 k-points) on 16 vCPUs (AMD EPYC).", "r²SCAN single point (32 atoms, 160 k-points): 36 s on 16 vCPUs (AMD EPYC).", "Together these used 23 vCPU-minutes."]}}